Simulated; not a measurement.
{"formula": "MnIr2Ga8", "space_group": "C2/m", "property": "plasma frequency and Fermi velocity", "method": {"name": "r²SCAN", "program": "The DFT code and BoltzTraP2 26.3.1", "known_error": "In our tests on 28 metals, its plasma frequencies missed the measured ones by 13% in the median and were mostly too high, most of all in the magnets Fe and FeSn, at 1.7 and 2.6 times the measured."}, "notes": ["BoltzTraP2 interpolated the bands from 1145 irreducible k-points. The sums over the Fermi surface are at 300 K, without spin–orbit coupling. The plasma frequency is Drude's, unscreened. All electrons are taken to have one mean free path λ, which isn't calculated. Correlations that make electrons heavier are left out.", "These are the figures of the magnetic order that is given, and can change much with that order.", "The remaining notes are on the crystal's structure and ground state.", "r²SCAN can give a metal moments that are too large, or that the real one lacks, and can choose the wrong order."], "structure": {"cell": {"a": 10.662, "b": 8.641, "c": 4.584, "beta": 112.15}, "sites": [["Mn", "2a", 0, 0, 0], ["Ir", "4i", 0.3164, 0, 0.0579], ["Ga", "4i", 0.1307, 0, 0.5406], ["Ga", "4i", 0.4233, 0, 0.66], ["Ga", "8j", 0.1335, 0.2219, 0.0122]], "relaxed_in": "r²SCAN", "starting_structure": "a calculated one from the Alexandria database"}, "values": {"plasma_frequency_eV": 2.48, "rms_fermi_velocity_1e5_m_per_s": 4.21, "resistivity_times_mean_free_path_1e-16_ohm_m2": 36.2, "lowest_plasma_frequency_eV": 1.9, "highest_plasma_frequency_eV": 3.01, "resistivity_times_mean_free_path_along_best_axis_1e-16_ohm_m2": 24.5, "resistivity_times_mean_free_path_along_worst_axis_1e-16_ohm_m2": 65.0}, "ground_state": {"method": "r²SCAN", "program": "dft", "energy_above_hull_meV_per_atom": 102, "magnetic_order": "antiferromagnetic"}, "notes_on_the_results": {"notes": ["The plasma frequency is 3.01 eV at 7° from a, 2.42 at 7° from the normal to the ab plane and 1.90 along b, with a root mean square of 2.48. On their own k-mesh, these sums have 0.24 states per eV and atom at the Fermi level.", "The resistivity times λ is 24.5 × 10⁻¹⁶ Ω m² at 10° from a, 37.5 at 10° from the normal to the ab plane and 65.0 along b, with a harmonic mean of 36.2."]}, "run_times": {"this_property": ["r²SCAN single point with band energies, 9 runs (22 atoms, 245 k-points, spin-polarised): from 48 s (bands at 65 k-points) to 4.7 min (bands at 320 k-points) on 16 vCPUs, summing to 18 min.", "BoltzTraP2, band interpolation and Boltzmann transport, 4 runs (22 atoms): from 4 s (14 bands, 413 irreducible k-points) to 11 s (14 bands, 1,145 irreducible k-points) on 4 vCPUs (AMD EPYC), summing to 26 s.", "Together these used 4.8 vCPU-hours."]}}